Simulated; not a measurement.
{"formula": "Sr2CdGe2OS6", "space_group": "P-42_1m", "property": "the gap in a hybrid made for molecules, with unscreened exchange at long range", "method": {"name": "a long-range corrected hybrid, starting from the crystal as relaxed in r²SCAN", "program": "dft", "settings": {"hybrid": "LC-wPBE"}, "run_in": "LC-ωPBE", "as_run": ["The DFT code calculated the crystal as relaxed in r²SCAN, with no atom moved, in LC-ωPBE, which has no exact exchange at short range and 100% at long range, on PBE."], "in_general": "CAM-B3LYP (Yanai et al., 2004) and LC-ωPBE (Vydrov and Scuseria, 2006) lack a crystal's screening. Spin–orbit coupling and zero-point motion are left out. Allowing for those, in our tests CAM-B3LYP's gaps were 1 to 3 eV too wide in semiconductors and main-group oxides, and LC-ωPBE's 4 to 5, reaching 5 and 7 with partly filled d shells. CAM-B3LYP was within about 1 eV in alkali halides and alkaline-earth fluorides. The DFT code gives the levels and the moments. Our own scripts find the band edges, taking levels between the k-mesh's points from a like hybrid of shorter range."}, "notes": ["The DFT code calculated the crystal as relaxed in r²SCAN, with no atom moved, in LC-ωPBE, which has no exact exchange at short range and 100% at long range, on PBE."], "values": {"band_gap_by_LC-ωPBE_in_eV": 8.8}, "structure": {"cell": {"a": 9.665, "c": 6.24}, "sites": [["Sr", "4e", 0.1558, 0.6558, 0.4875], ["Cd", "2a", 0, 0, 0], ["Ge", "4e", 0.3762, 0.8762, 0.0951], ["O", "2c", 0, 0.5, 0.788], ["S", "4e", 0.3664, 0.8664, 0.7507], ["S", "8f", 0.0623, 0.1848, 0.7345]], "relaxed_in": "r²SCAN", "starting_structure": "a measured one from the Crystallography Open Database"}, "notes_on_the_results": {"notes": ["Band gap (LC-ωPBE): 8.80 eV, direct, at Γ. The valence bands are as high at A, to within 0.01 eV. r²SCAN's own gap is 2.90 eV, from Z to Γ, and its least direct gap is 2.98 eV."]}, "run_times": {"this_calculation": ["LC-ωPBE single point (24 atoms, 16 k-points): 3.9 min on 16 vCPUs (Intel Xeon).", "The DFT code, double-range-separated hybrid single point with band energies (24 atoms, 16 k-points, bands at 2 k-points): 2.9 min on 16 vCPUs (AMD EPYC).", "Together these used 1.8 vCPU-hours."]}}